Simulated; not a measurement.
{"formula": "Mg2Ag3Sn2", "space_group": "Immm", "property": "Mössbauer parameters", "of": {"nucleus": "119Sn"}, "method": {"name": "r²SCAN", "program": "dft", "known_error": "In our tests its isomer shifts missed 27 measured ones by 0.12 mm/s on average, and its splittings were typically a quarter off, and too large for tin(II)."}, "notes": ["The parameters are for atoms at rest. Velocities are for the γ ray of 23.87 keV. The splitting has the sign of eQVzz, for the excited level's tabulated quadrupole moment Q of −132 mb (Stone, IAEA, INDC(NDS)-0833, 2021).", "The isomer shift is against CaSnO₃ or SnO₂, from the density at the nucleus by a straight line that is fitted to the measured shifts of 27 sites. How well it ranks similar crystals hasn't been tested.", "Spin–orbit coupling is left out, which can move the gradients at and beside Sn. In our tests it moved some heavy elements' by next to nothing, and Bi's in Bi₂Se₃ by over half.", "The remaining notes are on the crystal's structure and ground state.", "r²SCAN puts grey tin, the reference for Sn, about 0.1 eV per atom too far below white tin, the metal (against the real difference in Mehl et al., arXiv:2010.07168). So a metal's formation energy can be about 0.1 eV too high for each Sn atom, as our fit to measured intermetallics also finds, with a wide scatter. That changes its energy above the hull only where elemental Sn is a competing phase."], "values": {"sites": {"Sn": {"isomer_shift_mm_per_s": 2.19, "quadrupole_splitting_mm_per_s": -0.76, "Vzz_1e21_V_per_m2": 8.99, "asymmetry": 0.37, "Vzz_axis": "along c"}}}, "structure": {"cell": {"a": 4.469, "b": 4.439, "c": 14.996}, "sites": [["Mg", "4i", 0, 0, 0.1166], ["Ag", "2b", 0, 0.5, 0.5], ["Ag", "4j", 0.5, 0, 0.2587], ["Sn", "4i", 0, 0, 0.3793]], "relaxed_in": "r²SCAN", "starting_structure": "a calculated one from the Alexandria database"}, "ground_state": {"method": "r²SCAN", "program": "dft", "energy_above_hull_meV_per_atom": 85, "magnetic_order": "none"}, "notes_on_the_results": {"notes": ["By Löwdin's projections, Sn's valence shell holds 1.72 s and 3.47 p electrons, of which the p orbital along the axis of Vzz holds 1.03 electrons, and the two across it 1.22 each on average. These counts move charge from anions to cations, so they compare only between sites with like neighbours, and to about 0.03 electron. In our tests an imbalance of under 0.2 electron followed the gradient poorly. In a few test crystals an s electron was worth about +3.6 mm/s of shift, and a p electron −0.4."]}, "run_times": {"this_property": ["r²SCAN single point with electric field gradients, 2 runs (7 atoms): 5 s (1,200 k-points) and 19 s (2,688 k-points) on 16 vCPUs (AMD EPYC).", "r²SCAN single point (7 atoms, 576 k-points): 26 s on 4 vCPUs (AMD EPYC).", "Together these used 8.1 vCPU-minutes."]}}